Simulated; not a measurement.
{"formula": "Mn3Ge", "space_group": "Pm-3m", "property": "altermagnetism and spin splitting", "method": {"name": "r²SCAN", "program": "dft", "known_error": "Its classing of a given order agreed with a second analysis for all 137 antiferromagnets in our tests, so it is as sure as the calculated order and structure."}, "notes": ["The remaining notes are on the crystal's structure and ground state.", "A non-collinear magnetic order, of which none was calculated, may be lower.", "r²SCAN can give a metal moments that are too large, or that the real one lacks, and can choose the wrong order.", "r²SCAN's large moments on Mn made several metals' volumes over 5% too large in our tests."], "caution": "The crystal's structure or ground state is in some doubt; see the notes after the results.", "structure": {"cell": {"a": 3.809}, "sites": [["Mn", "3c", 0, 0.5, 0.5], ["Ge", "1a", 0, 0, 0]], "relaxed_in": "r²SCAN", "starting_structure": "a calculated one from the Materials Project"}, "values": {"is_altermagnet": false, "largest_spin_moment_within_a_sphere_μB": 3.51}, "measured": ["Measured: ordered moment 0.87 μB (powder, for Mn, saturation magnetisation per Mn)."], "ground_state": {"method": "r²SCAN", "program": "dft", "energy_above_hull_meV_per_atom": 16, "magnetic_order": "antiferromagnetic"}, "notes_on_the_results": {"notes": ["In the calculated order, spins are opposed in 1/3 of the Mn–Mn pairs at 2.69 Å and in 1/3 at 3.81 Å. The real crystal's pattern can be another.", "It isn't an altermagnet, since a translation takes one spin's atoms to the other's, which makes the two spins' bands the same at every k-point. None of the orders that were searched is one.", "The remaining notes are on the crystal's structure and ground state.", "In its magnetic order, a distortion strains the crystal by up to 1.4% and shifts atoms by up to 0.07 Å, which is averaged out in the structure that is given."]}}